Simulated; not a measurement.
{"formula": "Sr2IrPt3Ge4", "space_group": "P-4m2", "property": "electric field gradients and quadrupole couplings", "method": {"name": "r²SCAN", "program": "dft", "known_error": "These runs use's own PAW data, which differ from the ground state's."}, "notes": ["The gradients are for atoms at rest. Vzz is the tensor's principal value of largest size. A coupling is the size of eQVzz/h, for the isotope's tabulated quadrupole moment Q (Stone, IAEA, INDC(NDS)-0833, 2021). A site's number counts its element's sites in the structure's order.", "Spin–orbit coupling is left out, which can move the gradients at and beside Ir and Pt. In our tests it moved some heavy elements' by next to nothing, and Bi's in Bi₂Se₃ by over half."], "caution": "Some of these results are doubtful; see the notes after them.", "values": {"sites": {"Sr": {"Vzz_1e21_V_per_m2": 1.8, "asymmetry": 0.34, "isotope": "87Sr", "quadrupole_coupling_size_MHz": 13.2, "highest_NQR_line_MHz": 2.19}, "Ir": {"Vzz_1e21_V_per_m2": -5.17, "asymmetry": 0.0, "Vzz_axis": "along c", "isotope": "191Ir", "quadrupole_coupling_size_MHz": 102, "highest_NQR_line_MHz": 51.0}, "Pt1": {"Vzz_1e21_V_per_m2": 3.75, "asymmetry": 0.0}, "Pt2": {"Vzz_1e21_V_per_m2": -5.24, "asymmetry": 0.32}, "Ge1": {"Vzz_1e21_V_per_m2": -8.83, "asymmetry": 0.0, "isotope": "73Ge", "quadrupole_coupling_size_MHz": 41.9, "highest_NQR_line_MHz": 6.98}, "Ge2": {"Vzz_1e21_V_per_m2": -8.76, "asymmetry": 0.0, "isotope": "73Ge", "quadrupole_coupling_size_MHz": 41.5, "highest_NQR_line_MHz": 6.92}, "Ge3": {"Vzz_1e21_V_per_m2": 3.79, "asymmetry": 0.77, "isotope": "73Ge", "quadrupole_coupling_size_MHz": 18.0, "highest_NQR_line_MHz": 2.85}}}, "structure": {"cell": {"a": 4.277, "c": 10.525}, "sites": [["Sr", "2g", 0, 0.5, 0.2538], ["Ir", "1a", 0, 0, 0], ["Pt", "1b", 0.5, 0.5, 0], ["Pt", "2g", 0, 0.5, 0.6276], ["Ge", "1c", 0.5, 0.5, 0.5], ["Ge", "1d", 0, 0, 0.5], ["Ge", "2g", 0, 0.5, 0.8701]], "relaxed_in": "r²SCAN", "starting_structure": "a calculated one from the Alexandria database"}, "ground_state": {"method": "r²SCAN", "program": "dft", "energy_above_hull_meV_per_atom": 19, "magnetic_order": "none"}, "notes_on_the_results": {"notes": ["At Ir, a coarser mesh of k-points changes the gradient by 7%.", "By Löwdin's projections in the DFT code, Ir's d orbitals hold 8.08 electrons, and dxy + dx²−y² − (dxz + dyz)/2 − dz² is −0.20, with z along the axis of Vzz. These counts move charge from anions to cations, so they compare only between sites with like neighbours, and to about 0.03 electron. A positive imbalance makes Vzz more positive, but uneven p orbitals, which aren't counted, often outweigh it.", "The gradient at Pt1 and Pt2 is what is left of large parts that cancel.", "The gradient at Ir is less sure than the known error says.", "At Sr, Pt1, Pt2, Ge1, Ge2 and Ge3, a coarser mesh of k-points may change the gradient by up to a quarter, or by 0.04 × 10²¹ V/m² where it is small.", "We haven't compared a gradient at Pt1 and Pt2 with measurement, so the known error doesn't cover it."]}, "run_times": {"this_property": ["r²SCAN single point with electric field gradients (10 atoms, 2,000 k-points): 2.6 min on 4 vCPUs (Intel Xeon).", "r²SCAN single point with electric field gradients on a coarser k-mesh as a check (10 atoms, 968 k-points): 68 s on 4 vCPUs (Intel Xeon).", "r²SCAN single point (10 atoms, 432 k-points): 42 s on 4 vCPUs (AMD EPYC).", "Together these used 18 vCPU-minutes."]}}